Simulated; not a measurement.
{"formula": "NbV2Mo", "space_group": "Pmma", "property": "optical response and colour of a metal", "method": {"name": "r²SCAN", "program": "dft", "known_error": "In our tests on 21 metals, its reflectance near 633 nm missed the measured one by 4 percentage points in the median, but by 19 to 28 in copper, TiN and AuAl₂, and in an earlier test by 38 in VN."}, "notes": ["The spectrum is that of independent particles, without local fields or spin–orbit coupling. The free electrons' damping isn't calculated, but taken as 0.1 eV. The transitions between bands are smeared by 0.1 eV, and their lifetimes, which would smooth peaks and dips, are left out.", "A reflectance is a flat surface's at normal incidence, and the colour is that of its mirror reflection in daylight. They and ε are means over polarisations. The film is free-standing and has that mean ε, and the sunlight is AM1.5G. The sphere is far smaller than the wavelength, and a value for a range is a mean over photon energy. The dip is the lowest clear local minimum from 390 to 750 nm, and its place is only rough.", "The lowest plasmon is taken as the first energy at which ε₁ rises through zero with an ε₂ under 2, or under 5 if that zero is sharp. The strongest peak of energy loss can lie far higher. Over 8 eV ε₁ often grazes zero, so the plasmon can be many eV wide, and another zero could have counted. Its energy hasn't been tested against measurement."], "structure": {"cell": {"a": 3.126, "b": 4.409, "c": 8.725}, "sites": [["Nb", "2e", 0.25, 0, 0.1389], ["V", "2e", 0.25, 0, 0.6075], ["V", "2f", 0.25, 0.5, 0.3851], ["Mo", "2f", 0.25, 0.5, 0.867]], "relaxed_in": "r²SCAN", "starting_structure": "a calculated one from the Alexandria database"}, "values": {"unscreened_plasma_energy_of_free_electrons_eV": 5.8, "least_unscreened_plasma_energy_over_polarisations_eV": 4.16, "polarisation_of_plasmon_and_onset": "along a", "lowest_plasmon_eV": 10.95, "interband_onset_eV": null, "reflectance_percent": {"450 nm": 56, "550 nm": 59, "633 nm": 62, "650 nm": 63}, "permittivity_at_633_nm": {"ε1": -5.1, "ε2": 28}, "dip_in_reflectance": {"wavelength_nm": 420, "reflectance_percent": 55}, "interband_ε2": {"0.5 eV": 120, "0.75 eV": 66, "1 eV": 50, "1.25 eV": 35, "1.5 eV": 32, "2 eV": 27, "3 eV": 22, "5 eV": 12}, "plasmonic_quality_−ε1/ε2_at_633_nm": 0.18, "colour_CIELAB": {"L*": 82, "a*": 1, "b*": 3, "C*": 3}, "sunlight_absorbed_by_an_opaque_piece_percent": 33, "daylight_through_a_10_nm_film_percent": 16, "width_of_hyperbolic_range_eV": 0.0, "absorption_of_a_small_sphere_in_water_um2_per_um3": {"400 to 700 nm": 11, "700 to 1350 nm": 3.6}, "mean_interband_ε2_from_800_to_2500_nm": 54}, "ground_state": {"method": "r²SCAN", "program": "dft", "energy_above_hull_meV_per_atom": 70, "magnetic_order": "none"}, "notes_on_the_results": {"notes": ["The free electrons' plasma energy is 5.80 eV (7.2 along a, 5.7 along b and 4.2 along c). The plasmon is given for light polarised along a, where the crystal conducts best. That polarisation's ε₁ first rises through zero at 2.72 eV, but with an ε₂ of 23 that is too damped to count as a plasmon. The lowest zero that is sharp, or has little loss, is the plasmon at 10.95 eV.", "For light polarised along a, the ε₂ of the transitions between bands is already over 1 at 0.3 eV, the lowest energy that is looked at, so no onset is given. A clear window, in which it stays under 1 just above the plasmon, is looked for only where the plasmon lies under 5 eV.", "At 633 nm, depending on the polarisation, it reflects 61% along a, 62% along b and 64% along c, a contrast of 3 points.", "The absorption of a small sphere of it in water has no strong, clear peak between 0.5 and 5 eV, but rises to 31 μm² per μm³ by 5 eV. The sphere's plasmon needs ε₁ near −3.5 and a small ε₂.", "From 2.72 eV to 3.30 eV, ε₁ is negative for one polarisation and positive for another, and that is the widest of several such stretches. But to count as hyperbolic it has to be larger in size than ε₂ in both, and no such range is 0.05 eV wide. Within that stretch it comes nearest at 3.04 eV, where ε is 0.98 + 25i along a, 1.0 + 21i along b and −1.4 + 22i along c."]}, "run_times": {"this_property": ["r²SCAN single point with independent-particle optics (8 atoms, 512 k-points, 134 bands, k·p interpolation between the k-points): 2.5 min on 4 vCPUs (Intel Xeon)."]}}